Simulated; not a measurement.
{"molecule": "TiH4", "what": "The cross section and rate for the ionisation of titanium tetrahydride by electrons, with its polarisability, in the gas", "formula": "H4Ti", "about": "Each species is calculated as one molecule in vacuum, in its lowest form found. Molecules are chosen to fill series, and some have never been made.", "series": ["The ions of MH4, in the gas", "The ions of TiH3X, in the gas", "The ions of TiX4, in the gas", "The ions of TiHₙ, in the gas", "The ions of TiH₄₋ₙ(vinyl)ₙ, in the gas", "The ions of TiH₄₋ₙFₙ, in the gas", "The ions of TiH₄₋ₙClₙ, in the gas", "The ions of TiH₄₋ₙ(NHMe)ₙ, in the gas", "The ions of TiH₄₋ₙ(SH)ₙ, in the gas"], "method": {"structure": "The lowest form found of the neutral, a singlet, from starts that the learned potential OrbMol-v2 proposed. It was relaxed in ωB97X-D3(BJ), in PySCF.", "cross_section": "The binary-encounter-Bethe (BEB) model of Kim and Rudd (Phys. Rev. A 50, 3954), a formula with no fitted constant, on the binding and kinetic energies of Hartree–Fock orbitals from PySCF 2.15.1. Those are in def2-TZVP. The level with the largest share (99%) of the orbital that ωB97X-D3(BJ)'s ion lacks is moved to ωB97M-V's vertical ionisation energy, as is any that lies above that, and the others keep Hartree–Fock's energies, which are often too deep. The rates depend strongly on those levels, so they're rougher than the peak. It's the total over all the ions that a collision gives, but leaves out excitation followed by autoionisation. Orbitals of like energies are listed together. Atoms beyond Ne have that basis uncontracted, and SBKJC core potentials, after Huo and Kim (Chem. Phys. Lett. 319, 576). Ionisation from those cores is left out.", "on_G₀W₀'s_levels": "The same sum, on ωB97X-D3(BJ)'s orbitals in that basis, with their binding energies from PySCF's G₀W₀ (density-fitted, by analytic continuation), and with no level moved. Each estimates a band of the photoelectron spectrum, without spin–orbit coupling, though beyond about 20 eV a real band often breaks up into satellites. Levels that DFT puts deeper than 40 eV only keep DFT's energies, and are marked so. A level's make-up is Löwdin's, in the free atoms' orbitals.", "dipole_and_polarisability": "ωB97M-V without its VV10 term, in PySCF, with all electrons in x2c-TZVPPall and diffuse functions. The polarisability is the electronic part alone, from the dipole in small static fields."}, "checks_against_measurements": ["On 1 measured peak cross section of a transition metal's compound, BEB on Hartree–Fock's levels is off by 0.30 Å² (2.0%), but that is too few to judge. BEB on G₀W₀'s levels is off by 9.7%.", "The rates, and the cross sections away from the peak, aren't checked.", "On 23 measured first photoelectron bands of transition metals' compounds (mostly closed shells), G₀W₀ is off by a mean of 0.25 eV (2.6%) and at most 0.7 eV, which passes the limit of 5% that was set beforehand. Their deeper levels aren't checked.", "On 16 measured polarisabilities (of hydrides, halides, three metallocenes and OsO4), ωB97M-V is off by a mean of 0.31 Å³ (3.6%), which passes the limit of 6% that was set beforehand, as do its trends. It had no case like this one, so this counts as unchecked."], "doubts": ["Some of these results are doubtful; see the notes after them."], "vertical_ionisation_energy_eV": {"ωB97M-V": 11.29, "PBE0-D3(BJ)": 11.07, "r²SCAN-D4": 11.02, "B2GP-PLYP-D3(BJ)": 11.49, "CCSD(T)": 11.23}, "Hartree–Fock_orbitals_[binding_eV,kinetic_eV,electrons]": [[12.3, 32.1, 6, "moved to the ionisation energy"], [13.2, 13.0, 2], [52.8, 66.8, 6], [83.3, 37.7, 2]], "BEB_cross_section_Å²": {"12 eV": 0.208, "15 eV": 1.29, "20 eV": 2.94, "30 eV": 4.78, "50 eV": 5.86, "70 eV": 5.96, "100 eV": 5.65, "200 eV": 4.37, "500 eV": 2.53, "1000 eV": 1.53}, "its_peak": {"eV": 64, "Å²": 5.97}, "BEB_rate_coefficient_for_Maxwellian_electrons_m³_per_s": {"kT = 2 eV": {"value": 1.7e-16, "with_the_methods'_highest_and_lowest_ionisation_energies": [1.5e-16, 2e-16]}, "kT = 3 eV": {"value": 1.5e-15, "with_the_methods'_highest_and_lowest_ionisation_energies": [1.4e-15, 1.7e-15]}, "kT = 5 eV": {"value": 1e-14, "with_the_methods'_highest_and_lowest_ionisation_energies": [9.5e-15, 1.1e-14]}, "kT = 10 eV": {"value": 4.9e-14, "with_the_methods'_highest_and_lowest_ionisation_energies": [4.7e-14, 5.1e-14]}}, "on_G₀W₀'s_levels": {"G₀W₀_levels_[binding_eV,kinetic_eV,electrons,make-up]": [[11.4, 38.2, 6, "60% H 1s, 35% Ti 3d"], [12.4, 13.1, 2, "63% H 1s, 35% Ti 4s"], [45.4, 65.6, 6, "99% Ti 3p", "DFT's"], [70.7, 37.1, 2, "97% Ti 3s", "DFT's"]], "BEB_cross_section_Å²": {"12 eV": 0.154, "15 eV": 1.26, "20 eV": 2.85, "30 eV": 4.63, "50 eV": 5.74, "70 eV": 5.9, "100 eV": 5.66, "200 eV": 4.44, "500 eV": 2.6, "1000 eV": 1.58}, "its_peak": {"eV": 67, "Å²": 5.9}, "BEB_rate_coefficient_for_Maxwellian_electrons_m³_per_s": {"kT = 2 eV": 1.6e-16, "kT = 3 eV": 1.5e-15, "kT = 5 eV": 9.7e-15, "kT = 10 eV": 4.7e-14}, "agreement": "Its first level, at 11.40 eV, is 1% above ωB97M-V's vertical ionisation energy. Its peak is 1% below that on Hartree–Fock's levels, and its rate at kT = 3 eV is 4% below theirs."}, "in_ωB97M-V": {"dipole_moment_D": 0.0, "mean_polarisability_Å³": 6.95}, "atoms_in_ωB97X-D3(BJ)_Å": "Ti 0.000 0.000 0.000; H 1.229 -0.928 -0.695; H 0.519 1.602 0.147; H -0.373 -0.614 1.529; H -1.374 -0.059 -0.982", "notes_on_the_results": {"doubts": ["In the reference determinant of B2GP-PLYP-D3(BJ), TiH4⁺ at the neutral's structure is a mixture of spins (⟨S²⟩ is 1.11, against 0.75 for a pure doublet), which makes B2GP-PLYP-D3(BJ) less sure."]}, "run_times": ["ωB97X-D3(BJ) relaxations of a neutral species, with its vibrations, and its single points in four functionals and with spin–orbit coupling, and its ions at that structure, its Hartree–Fock orbitals and its dipole in small fields, in PySCF (5 atoms): 71 s on 4 vCPUs (AMD EPYC).", "ωB97X-D3(BJ) single points of a neutral and its cation, with the neutral's Hartree–Fock orbitals and G0W0 levels, in PySCF (5 atoms): 21 s on 4 vCPUs (Intel Xeon)."]}